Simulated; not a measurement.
{"formula": "V4W3Al", "space_group": "Pmmm", "property": "magnetic moments under pressure", "method": {"name": "r²SCAN, from cells of slightly less and more volume with the shape and atoms relaxed, at 0 K", "program": "dft", "known_error": "In our tests of r²SCAN on three strongly magnetic metals, the net moment's fall with pressure was within 12% of the measured one in two of them, but three times too small in YFe₂, and in 29 crystals whose d ln m/d ln V was 1 or more, another meta-GGA found no magnetic order in half, and typically differed by a factor of two in the rest."}, "notes": ["The values leave out spin–orbit coupling."], "caution": "Some of these results are doubtful; see the notes after them.", "structure": {"cell": {"a": 3.106, "b": 4.284, "c": 8.651}, "sites": [["V", "1a", 0, 0, 0], ["V", "1c", 0, 0, 0.5], ["V", "2r", 0, 0.5, 0.246], ["W", "1f", 0.5, 0.5, 0], ["W", "2s", 0.5, 0, 0.2578], ["Al", "1h", 0.5, 0.5, 0.5]], "relaxed_in": "r²SCAN", "starting_structure": "a calculated one from the Alexandria database"}, "values": {"log_moment_slope_with_log_volume": 11.6, "hydrostatic_bulk_modulus_GPa": 226}, "ground_state": {"method": "r²SCAN", "program": "dft", "energy_above_hull_meV_per_atom": 51, "magnetic_order": "antiferromagnetic", "kind_of_order_is_decided_in_this_method": false}, "notes_on_the_results": {"notes": ["With 2% less and more volume (steps of 0.02 in ln V), and the shape and atoms relaxed, in the same magnetic order, the pressure changes by +4.72 and −4.34 GPa, which is a bulk modulus of 226 GPa. Each 1% of volume changes a by 0.30%, b by 0.37% and c by 0.32%.", "The integral of the spin density's size, which is 0.10 μB per atom, changes by −23.09% when squeezed and by +23.28% when stretched, so d ln m/d ln V is 11.59.", "Its elastic constants didn't settle whether the structure is mechanically stable, and these results are for it with its symmetry kept.", "The remaining notes are on the crystal's structure and ground state.", "The magnetic order is undecided, since the lowest states are too close to rank with confidence. Only some starts reach its moments, and DFT often gives such a metal moments that the real one lacks, so this one's may not be real."]}, "run_times": {"this_property": ["r²SCAN relaxation in a fixed cell, 6 runs (16 atoms, 384 k-points, spin-polarised): from 49 s (1 step) to 92 s (3 steps) on 16 vCPUs (AMD EPYC), summing to 7.0 min."]}}